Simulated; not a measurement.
{"formula": "Pd2BiSb", "space_group": "P-6m2", "property": "plasma frequency and Fermi velocity", "method": {"name": "r²SCAN", "program": "The DFT code and BoltzTraP2 26.3.1", "known_error": "In our tests on 28 metals, its plasma frequencies missed the measured ones by 13% in the median and were mostly too high, most of all in the magnets Fe and FeSn, at 1.7 and 2.6 times the measured."}, "notes": ["BoltzTraP2 interpolated the bands from 210 irreducible k-points. The sums over the Fermi surface are at 300 K, without spin–orbit coupling. The plasma frequency is Drude's, unscreened. All electrons are taken to have one mean free path λ, which isn't calculated. Correlations that make electrons heavier are left out."], "caution": "The crystal's structure or ground state is in some doubt; see the notes after the results.", "values": {"plasma_frequency_eV": 7.03, "rms_fermi_velocity_1e5_m_per_s": 9.8, "resistivity_times_mean_free_path_1e-16_ohm_m2": 10.1, "lowest_plasma_frequency_eV": 6.81, "highest_plasma_frequency_eV": 7.14, "resistivity_times_mean_free_path_along_best_axis_1e-16_ohm_m2": 9.74, "resistivity_times_mean_free_path_along_worst_axis_1e-16_ohm_m2": 10.9}, "structure": {"cell": {"a": 4.18, "c": 5.723}, "sites": [["Pd", "2g", 0, 0, 0.257], ["Bi", "1c", "1/3", "2/3", 0], ["Sb", "1f", "2/3", "1/3", 0.5]], "relaxed_in": "r²SCAN", "starting_structure": "a calculated one from the Alexandria database"}, "ground_state": {"method": "r²SCAN", "program": "dft", "energy_above_hull_meV_per_atom": 12, "magnetic_order": "none"}, "notes_on_the_results": {"notes": ["The plasma frequency is 7.14 eV in the ab plane and 6.81 along c, with a root mean square of 7.03. On their own k-mesh, these sums have 0.43 states per eV and atom at the Fermi level.", "The resistivity times λ is 9.74 × 10⁻¹⁶ Ω m² in the ab plane and 10.9 along c, with a harmonic mean of 10.1.", "The remaining notes are on the crystal's structure and ground state.", "The crystal's relaxation moved far from the starting structure.", "The crystal's relaxation began in space group Pmn2_1 with 8 atoms in the primitive cell, and ended within 0.03 Å of the higher symmetry of space group P-6m2.", "The crystal lies 12 meV per atom above another structure of this formula, one from Alexandria in space group Pbcm."]}, "run_times": {"this_property": ["r²SCAN single point with band energies, 3 runs (4 atoms, 700 k-points): from 18 s (bands at 320 k-points) to 23 s (bands at 210 k-points) on 4 vCPUs, summing to 60 s.", "BoltzTraP2, band interpolation and Boltzmann transport, 2 runs (4 atoms, 5 bands): 9 s (210 irreducible k-points) and 11 s (80 irreducible k-points) on 4 vCPUs (AMD EPYC).", "Together these used 5.3 vCPU-minutes."]}}